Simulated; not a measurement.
{"formula": "Sr2ScWO6", "space_group": "R-3", "property": "a calculation that gave no result", "of": {"calculation": "a slab", "settings": {"faces": 3, "most_electrons": 3000, "hybrid_electrons": 1200, "states": true, "thickness": 12, "hybrid": true}, "face": "(0 0 0 1)", "cut": "1 of 2"}, "method": {"name": "a slab, for the crystal as relaxed in r²SCAN+U (U = 3 eV on W)", "program": "dft"}, "notes": ["Those differ slightly, which adds to the error of any difference between the runs, and can by itself fail a check.", "The remaining notes are on the crystal's structure and ground state.", "The gap in r²SCAN+U may be too narrow, but a U on Mo or W can also open a gap in a crystal that is really a metal.", "The magnetic orders were compared without spin–orbit coupling, which is strong on W, and can change which is lowest.", "r²SCAN+U can choose the wrong magnetic order, or give one to a crystal that really has none.", "A U can give moments to a compound with one d electron that really has none, as it does the metal SrVO₃, and VO₂, whose ions really pair.", "With a U, an order of the d orbitals can distort a crystal far more than it really does."], "caution": "The crystal's structure or ground state is in some doubt; see the notes after the results.", "structure": {"cell": {"a": 5.735, "c": 13.625}, "sites": [["Sr", "6c", 0, 0, 0.251], ["Sc", "3a", 0, 0, 0], ["W", "3b", 0, 0, 0.5], ["O", "18f", 0.0079, 0.4502, 0.2467]], "relaxed_in": "r²SCAN+U (U = 3 eV on W)", "starting_structure": "a calculated one, made by putting other elements into a structure from the Materials Project or the Crystallography Open Database and relaxing it with the learned potential PET-OMat"}, "ground_state": {"method": "r²SCAN+U", "program": "dft", "energy_above_hull_meV_per_atom": 0, "magnetic_order": "antiferromagnetic"}, "notes_on_the_results": {"notes": ["The slab of (0 0 0 1) gave no values. A run needed more time or memory than it was given.", "The remaining notes are on the crystal's structure and ground state.", "The crystal's relaxation began in space group I4/m with 10 atoms in the primitive cell, and didn't keep that symmetry.", "The lowest calculated mixture of competing phases rests on the fitted energy of W, with which that metal's compounds are usually off by 0.1 eV for each of its atoms, and seldom by over 0.3. Alloys and other metal-rich compounds of W are left out in r²SCAN+U, and one of them might lower the mixture."]}, "run_times": {"this_calculation": ["The learned potential PET-OMat, first guess at the structure, which DFT may not use (20 atoms): 10 s on 4 vCPUs (AMD EPYC).", "The learned potential PET-OMat, screening and relaxations of candidate slabs, 4 runs: from 99 s (at most 96 atoms, 1 face) to 5.9 min (at most 200 atoms, 4 faces) on 16 vCPUs, summing to 14 min.", "r²SCAN+U single point, 11 runs (spin-polarised): from 24 s (20 atoms, 100 k-points) to 30 min (60 atoms, 100 k-points, cell with vacuum) on 16 vCPUs, summing to 77 min.", "r²SCAN+U relaxation in a fixed cell, 6 runs (spin-polarised): from 42 s (20 atoms, 120 k-points, 6 steps) to 21 min (60 atoms, 12 k-points, cell with vacuum, 15 steps) on 16 vCPUs, summing to 44 min.", "r²SCAN+U single point with band energies, 3 runs (spin-polarised): from 5 s (20 atoms, 32 k-points, bands at 1 k-point) to 3.9 min (100 atoms, 15 k-points, bands at 22 k-points, cell with vacuum) on 16 vCPUs (AMD EPYC), summing to 4.1 min.", "r²SCAN+U relaxation in a fixed cell, with its SCF unconverged (80 atoms, 12 k-points, spin-polarised, cell with vacuum): 35 min on 16 vCPUs (Intel Xeon).", "r²SCAN+U relaxation in a fixed cell, unfinished (80 atoms, 12 k-points, spin-polarised, cell with vacuum): 5.0 h on 32 vCPUs (Intel Xeon).", "r²SCAN+U single point, with its SCF unconverged, 2 runs (100 atoms, 15 k-points, spin-polarised, cell with vacuum): 49 to 61 min each on 16 vCPUs (AMD EPYC).", "r²SCAN+U single point, out of memory (100 atoms, 15 k-points, spin-polarised, cell with vacuum): 6 s on 32 vCPUs (Intel Xeon).", "HSE06 single point with band energies (20 atoms, 32 k-points, bands at 2 k-points, spin-polarised): 2.3 min on 16 vCPUs (AMD EPYC).", "PBEsol+U single point, 2 runs (20 atoms, 12 k-points, spin-polarised): 11 to 12 s each on 4 vCPUs (AMD EPYC).", "PBEsol+U search for the lowest filling of the orbitals (20 atoms, 12 k-points, spin-polarised, light settings): 42 s on 4 vCPUs (AMD EPYC).", "HSE06 single point with band energies (20 atoms, 32 k-points, bands at 2 k-points, spin-polarised): 3.7 min on 16 vCPUs (AMD EPYC).", "Together these used 238 vCPU-hours."]}}